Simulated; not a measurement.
{"formula": "CoGa2Se4", "space_group": "I-4", "property": "electronic permittivity and Born charges", "method": {"name": "HSE06 perturbation theory, with the ions held, on the structure from r²SCAN, in its magnetic order and averaged over that order's domains", "program": "dft", "known_error": "In our tests of HSE06 on 15 magnetic insulators, beside four in which it gave no value or didn't finish, the electronic permittivity was typically 6% from the measured one, and no crystal's mean error was much over 10%, except in two compounds of Eu, whose values were 20 and 51% too high."}, "notes": ["The indices and the reflectance, at normal incidence, hold well below the gap and above the vibrations, and the polarisability is by Clausius and Mossotti's relation. A single permittivity is a mean over directions, and the single index and the reflectance follow from the mean electronic permittivity. The principal indices are listed lowest first, and the birefringence is their spread.", "Tensors have x along a and y in the plane of a and b, and a Born tensor is that of the atom at its site's listed position, with a row for each direction of the field. An element's sites are numbered in the structure's order.", "The structure's stability wasn't tested in HSE06.", "The remaining notes are on the crystal's structure and ground state.", "r²SCAN can choose the wrong magnetic order, or give one to a crystal that really has none."], "caution": "Some of these results are doubtful; see the notes after them.", "values": {"electronic_permittivity": 6.71, "refractive_index": 2.59, "principal_refractive_indices": [2.581, 2.595, 2.595], "birefringence": 0.014, "reflectance_below_the_gap": 0.196, "electronic_polarisability_Å3_per_formula_unit": 26.2, "electronic_permittivity_tensor": [[6.73, 0, 0], [0, 6.73, 0], [0, 0, 6.66]], "born_charges_e": [{"site": "Co", "mean": 1.55, "tensor": [[1.73, 0.39, 0], [-0.39, 1.73, 0], [0, 0, 1.18]]}, {"site": "Ga1", "mean": 2.61, "tensor": [[2.73, -0.5, 0], [0.5, 2.73, 0], [0, 0, 2.37]]}, {"site": "Ga2", "mean": 2.63, "tensor": [[2.36, 0.16, 0], [-0.16, 2.36, 0], [0, 0, 3.16]]}, {"site": "Se", "mean": -1.7, "tensor": [[-1.64, -0.43, 0.48], [-0.41, -1.77, -0.46], [0.29, -0.41, -1.68]]}]}, "structure": {"cell": {"a": 5.534, "c": 10.927}, "sites": [["Co", "2a", 0, 0, 0], ["Ga", "2b", 0, 0, 0.5], ["Ga", "2c", 0, 0.5, 0.25], ["Se", "8g", 0.2387, 0.2596, 0.8698]], "relaxed_in": "r²SCAN", "starting_structure": "a calculated one from the Alexandria database"}, "ground_state": {"method": "r²SCAN", "program": "dft", "energy_above_hull_meV_per_atom": 0, "magnetic_order": "antiferromagnetic"}, "notes_on_the_results": {"notes": ["Those differ slightly, which adds to the error of any difference between the runs, and can by itself fail a check.", "The field's first k-mesh was too coarse, so HSE06's response is from a finer one.", "Where the gap without exact exchange is narrow or closed, as it is here, HSE06's electronic permittivity can be far off.", "The remaining notes are on the crystal's structure and ground state.", "Without a U, the gap in r²SCAN of a compound with moments on an open d shell can be several times too narrow."]}, "run_times": {"this_property": ["HSE06 single point (14 atoms, 32 k-points, spin-polarised): 65 s on 16 vCPUs (AMD EPYC).", "HSE06 DFPT permittivity and Born charges with their ground state (14 atoms, 32 k-points, spin-polarised): 1.8 h on 32 vCPUs (AMD EPYC).", "PBEsol+U single point, 4 runs (14 atoms, spin-polarised): from 16 s (18 k-points, light settings) to 27 s (32 k-points) on 4 vCPUs (AMD EPYC), summing to 86 s.", "PBEsol+U single point (14 atoms, 126 k-points, spin-polarised): 30 s on 16 vCPUs (AMD EPYC).", "PBEsol+U search for the lowest filling of the orbitals, 2 runs (14 atoms, 12 k-points, spin-polarised, light settings): 26 to 27 s each on 4 vCPUs (AMD EPYC).", "PBEsol+U single point with band energies, 2 runs (14 atoms, 126 k-points, spin-polarised): 41 s (bands at 52 k-points) and 72 s (bands at 130 k-points) on 16 vCPUs (AMD EPYC).", "PBEsol+U DFPT permittivity and Born charges with their ground state (14 atoms, 32 k-points, spin-polarised): 6.2 min on 16 vCPUs (AMD EPYC).", "PBEsol+U DFPT permittivity and Born charges with their ground state (14 atoms, 80 k-points, further k-points of its own for the field's response, spin-polarised): 3.2 min on 16 vCPUs (AMD EPYC).", "HSE06 DFPT permittivity and Born charges with their ground state (14 atoms, 105 k-points, further k-points of its own for the field's response, spin-polarised): 33 min on 32 vCPUs (AMD EPYC).", "Together these used 77 vCPU-hours."]}}